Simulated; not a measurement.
{"formula": "TaBO4", "space_group": "I4_1/amd", "property": "surface energy and band edges", "of": {"face": "(1 1 0)", "termination": "2 O, with TaB at 0.79 Å beneath it as cut"}, "method": {"name": "r²SCAN on a slab, with HSE06 for the band edges that are marked so", "program": "dft", "known_error": "In our tests on ten faces, ionisation energies were on average 0.4 eV off in HSE06 and 0.8 in r²SCAN, and up to 1.1 and 1.7 too low (MgO), and seven faces' affinities 0.3 and 0.4 eV off on average, and up to 0.9 and 1.2; the surface energy is untested."}, "notes": ["The band edges are the crystal's own, and leave out the face's states in the gap.", "The cut breaks 16.6 Ta–O (2.04 Å) bonds per nm², for the two new faces together.", "The slab is bare and stoichiometric. A learned potential (PET-OMat) chose its cut and starting positions, from which r²SCAN relaxed it, with its middle held. A reconstruction may have been missed.", "The values leave out spin–orbit coupling.", "The remaining notes are on the crystal's structure and ground state.", "In a wide-gap oxide of Ti, V, Nb, Ta, Mo or W, the gap in r²SCAN is typically 0 to 15% below the measured edge of absorption, by our tests."], "values": {"surface_energy_J_per_m2": 1.8, "ionisation_energy_eV": 8.58, "electron_affinity_eV": 4.54, "ionisation_energy_hse06_eV": 9.43, "electron_affinity_hse06_eV": 4.18, "gap_at_face_eV": 3.83, "filled_surface_states_above_valence_top_eV": 0.21, "tensile_surface_stress_averaged_over_directions_N_per_m": 3.7, "outer_atoms_move_out_from_slab_middle_A": {"O": 0.11}}, "structure": {"origin_choice": 2, "cell": {"a": 6.223, "c": 5.481}, "sites": [["Ta", "4a", 0, 0.75, 0.125], ["B", "4b", 0, 0.25, 0.375], ["O", "16h", 0, 0.0715, 0.1997]], "relaxed_in": "r²SCAN", "starting_structure": "a measured one from the Crystallography Open Database", "slab": {"atoms": 60, "thickness_A": 22.0, "surface_cell": {"a": 5.18, "b": 5.18, "gamma": 116.2}}}, "ground_state": {"method": "r²SCAN", "program": "dft", "energy_above_hull_meV_per_atom": 0, "magnetic_order": "none"}, "run_times": {"this_property": ["The learned potential PET-OMat, first guess at the structure, which DFT may not use (12 atoms): 8 s on 4 vCPUs (Intel Xeon).", "The learned potential PET-OMat, screening and relaxations of candidate slabs, 3 runs (at most 128 atoms): from 72 s (1 face) to 9.9 min (13 faces) on 16 vCPUs (AMD EPYC), summing to 13 min.", "r²SCAN relaxation in a fixed cell, 3 runs (cell with vacuum): from 44 s (36 atoms, 16 k-points, 5 steps) to 87 s (36 atoms, 16 k-points, 7 steps) on 4 vCPUs, summing to 3.4 min.", "r²SCAN relaxation in a fixed cell, 3 runs (cell with vacuum): from 19 s (60 atoms, 16 k-points, 2 steps) to 33 s (96 atoms, 8 k-points, 5 steps) on 16 vCPUs (AMD EPYC), summing to 75 s.", "r²SCAN single point, 8 runs: from 3 s (12 atoms, 96 k-points) to 45 s (60 atoms, 12 k-points, cell with vacuum) on 4 vCPUs, summing to 2.7 min.", "r²SCAN single point, 4 runs (cell with vacuum): from 11 s (60 atoms, 6 k-points) to 23 s (96 atoms, 12 k-points) on 16 vCPUs (AMD EPYC), summing to 69 s.", "r²SCAN single point with band energies, 3 runs (cell with vacuum): from 22 s (60 atoms, 16 k-points, bands at 24 k-points) to 56 s (96 atoms, 12 k-points, bands at 22 k-points) on 16 vCPUs (AMD EPYC), summing to 1.9 min.", "r²SCAN single point with band energies, 2 runs (12 atoms, bands at 1 k-point): 4 s (45 k-points) and 6 s (4×4×4 k-mesh) on 4 vCPUs (AMD EPYC).", "HSE06 single point with band energies, 2 runs (12 atoms, 45 k-points): 5 s (bands at 1 k-point) and 9 s (bands at 2 k-points) on 16 vCPUs.", "HSE06 single point, 3 runs (cell with vacuum): from 99 s (36 atoms, 9 k-points) to 8.2 min (60 atoms, 6 k-points) on 16 vCPUs (AMD EPYC), summing to 12 min.", "Together these used 8.2 vCPU-hours.", "These runs were for 3 cuts of its faces together."]}}